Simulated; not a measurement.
{"formula": "Cr5Si3B", "space_group": "P6_3/mcm", "property": "magnetic ordering temperature, exchange couplings and magnons", "method": {"name": "r²SCAN linear response, with a classical Monte Carlo", "program": "The DFT code and UppASD 6.0.2"}, "notes": ["The spins are turned slightly, with all the electrons free to relax, and the energy is mapped on E = −Σ J e·e over pairs of unit vectors, so a positive J favours parallel spins.", "The model leaves out anisotropy, which can hold a collinear order against a small gain.", "The Curie–Weiss temperature is much rougher than an ordering temperature, and can have the wrong sign where couplings compete.", "A coupling's neighbours are the number of such pairs that an atom of its first site has, on average.", "An element's sites are numbered as they come in the structure.", "The remaining notes are on the crystal's structure and ground state.", "r²SCAN puts the magnetic metals Cr, Fe and Co too low in energy beside many of their compounds, so one that has been made can seem unstable, most of all where that element is among its competing phases.", "r²SCAN can give a metal moments that are too large, or that the real one lacks, and can choose the wrong order."], "caution": "Some of these results are doubtful; see the notes after them.", "structure": {"cell": {"a": 6.981, "c": 4.711}, "sites": [["Cr", "4d", "1/3", "2/3", 0], ["Cr", "6g", 0.2469, 0, 0.25], ["Si", "6g", 0.5985, 0, 0.25], ["B", "2b", 0, 0, 0]], "relaxed_in": "r²SCAN", "starting_structure": "a calculated one from the Materials Project"}, "values": {"curie_temperature_K": null, "mean_field_temperature_K": null, "curie_weiss_temperature_K": 130, "model_keeps_the_order": false, "magnon_bandwidth_meV": null, "mean_spins_with_what_they_induce_μB": {"Cr1": 0.78, "Cr2": 1.22}, "chief_couplings": [{"pair": "Cr1–Cr1", "distance_Å": 2.36, "neighbours": 2, "J_meV": -19.1}, {"pair": "Cr1–Cr1", "distance_Å": 4.03, "neighbours": 3, "J_meV": 2.1}, {"pair": "Cr1–Cr1", "distance_Å": 4.71, "neighbours": 2, "J_meV": 4.0}, {"pair": "Cr2–Cr2", "distance_Å": 2.92, "neighbours": 4, "J_meV": -18.7}, {"pair": "Cr2–Cr2", "distance_Å": 2.99, "neighbours": 2, "J_meV": -4.7}, {"pair": "Cr2–Cr2", "distance_Å": 4.18, "neighbours": 2, "J_meV": 22.1}, {"pair": "Cr2–Cr2", "distance_Å": 4.64, "neighbours": 4, "J_meV": 6.3}, {"pair": "Cr1–Cr2", "distance_Å": 2.93, "neighbours": 6, "J_meV": 7.1}, {"pair": "Cr1–Cr2", "distance_Å": 4.43, "neighbours": 6, "J_meV": 2.9}]}, "ground_state": {"method": "r²SCAN", "program": "dft", "energy_above_hull_meV_per_atom": 35, "magnetic_order": "ferromagnetic"}, "notes_on_the_results": {"notes": ["In this calculation it is a metal.", "All of one atom's couplings add up to: Cr1 +64.7, Cr2 +31.7 meV. The model fades them out between 12 and 24 Å, and each sum is of the faded ones, though the chief couplings are given whole. Couplings that aren't listed change these sums markedly.", "Cooled in UppASD, the model ends in a spiral or canted state, 20 meV per spin below this order. That gain is 47.4% of the cooled state's energy. In that state the Cr2–Cr2 pairs at 2.92 Å that are parallel in this order have a mean cosine of −0.48, and the Cr1–Cr2 pairs at 2.93 Å that are parallel in this order have a mean cosine of +0.07.", "In a classical Monte Carlo (UppASD) the cooled state orders at 237 K, against 416 K in mean field. Since that state isn't the collinear order that was calculated, neither of its temperatures is given as a value. Couplings from small turns may not hold so far from the calculated order, so they suggest only that turning some spins would lower it. Pairs with the small moments of Cr1 carry 44% of the couplings. Such moments change their size as they turn, which the model leaves out, so the temperatures are rough.", "The response is on a k-mesh of 539 points, with a smearing of 0.1 eV.", "A metal's distant couplings converge slowly. In our test on 142 metals of up to 16 atoms, by the force theorem, a k-mesh 1.5 times as fine, with the couplings faded out by 36 Å, changed the mean-field temperature by a median 1%. It changed those stiffnesses and magnon speeds that we would give as values by a median 3%, and one in ten by over 14%, and it reversed the order's stability against small turns in 9 of the metals."]}, "run_times": {"this_property": ["r²SCAN single point (18 atoms, 96 k-points, spin-polarised, light settings): 27 s on 4 vCPUs (AMD EPYC).", "r²SCAN single point with exchange couplings (18 atoms, 539 k-points, spin-polarised): 36 min on 16 vCPUs (Intel Xeon).", "UppASD, classical Heisenberg Monte Carlo temperature scan with the model's ground state (10 spins and 14,500 couplings per cell, supercells of some thousands of spins): 12 min on 4 vCPUs (AMD EPYC).", "Together these used 10 vCPU-hours."]}}